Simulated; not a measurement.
{"formula": "La3Fe2Cu2Si4", "space_group": "Immm", "property": "electric field gradients and quadrupole couplings", "method": {"name": "r²SCAN", "program": "dft", "known_error": "In our tests on 74 crystals, none a known magnet or with a U, 83 quadrupole couplings lay typically 10% from the measured ones, but small ones can be far off, and in four salts with nearly degenerate d orbitals Fe's Mössbauer splittings were mostly 1.6 to 3 times too large."}, "notes": ["The gradients are for atoms at rest. Vzz is the tensor's principal value of largest size. A coupling is the size of eQVzz/h, for the isotope's tabulated quadrupole moment Q (Stone, IAEA, INDC(NDS)-0833, 2021). A site's number counts its element's sites in the structure's order.", "The gradients are those of the magnetic state, whose order, uneven filling of the orbitals or slight distortion can give a site a gradient or an asymmetry that the structure's symmetry forbids. Where it makes a site's atoms differ, the largest is given. An NQR line leaves out the hyperfine field of that order, which would split it.", "The remaining notes are on the crystal's structure and ground state.", "r²SCAN puts the magnetic metals Cr, Fe and Co too low in energy beside many of their compounds, so one that has been made can seem unstable, most of all where that element is among its competing phases.", "r²SCAN can give a metal moments that are too large, or that the real one lacks, and can choose the wrong order."], "caution": "The crystal's structure or ground state is in some doubt; see the notes after the results.", "values": {"sites": {"La1": {"Vzz_1e21_V_per_m2": 4.48, "asymmetry": 0.62, "isotope": "139La", "quadrupole_coupling_size_MHz": 22.3, "highest_NQR_line_MHz": 4.6}, "La2": {"Vzz_1e21_V_per_m2": 4.02, "asymmetry": 0.5, "isotope": "139La", "quadrupole_coupling_size_MHz": 20.0, "highest_NQR_line_MHz": 4.18}, "Fe": {"Vzz_1e21_V_per_m2": 0.9, "asymmetry": 0.28}, "Cu": {"Vzz_1e21_V_per_m2": 6.53, "asymmetry": 0.36, "Vzz_axis": "along b", "isotope": "63Cu", "quadrupole_coupling_size_MHz": 34.8, "highest_NQR_line_MHz": 17.8}, "Si1": {"Vzz_1e21_V_per_m2": 2.39, "asymmetry": 0.13}, "Si2": {"Vzz_1e21_V_per_m2": 0.67, "asymmetry": 0.66}}}, "structure": {"cell": {"a": 4.172, "b": 4.264, "c": 24.002}, "sites": [["La", "2a", 0, 0, 0], ["La", "4j", 0.5, 0, 0.1501], ["Fe", "4i", 0, 0, 0.2486], ["Cu", "4j", 0.5, 0, 0.4026], ["Si", "4i", 0, 0, 0.4494], ["Si", "4j", 0.5, 0, 0.3008]], "relaxed_in": "r²SCAN", "starting_structure": "a calculated one from the Open Quantum Materials Database"}, "ground_state": {"method": "r²SCAN", "program": "dft", "energy_above_hull_meV_per_atom": 49, "magnetic_order": "antiferromagnetic"}, "notes_on_the_results": {"notes": ["By Löwdin's projections, Cu's d orbitals hold 9.69 electrons, and dxy + dx²−y² − (dxz + dyz)/2 − dz² is −0.04, with z along the axis of Vzz. These counts move charge from anions to cations, so they compare only between sites with like neighbours, and to about 0.03 electron. A positive imbalance makes Vzz more positive, but uneven p orbitals, which aren't counted, often outweigh it.", "At La1, La2, Fe, Si1 and Si2, a coarser mesh of k-points may change the gradient by up to a quarter, or by 0.04 × 10²¹ V/m² where it is small.", "The remaining notes are on the crystal's structure and ground state.", "In its magnetic order, a distortion strains the crystal by up to 0.6%, which is averaged out in the structure that is given."]}, "run_times": {"this_property": ["r²SCAN single point with electric field gradients, 2 runs (22 atoms, spin-polarised): 3.2 min (192 k-points) and 6.2 min (448 k-points) on 16 vCPUs (AMD EPYC).", "r²SCAN single point (22 atoms, 192 k-points, spin-polarised): 3.4 min on 16 vCPUs (AMD EPYC).", "Together these used 3.4 vCPU-hours."]}}